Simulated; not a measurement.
{"material": "amorphous SiO₂/largely crystalline HfO₂ with an oxide layer of 50% Dy and 50% Ra, at 3.6×10¹⁴ cations/cm²", "family": "thinner and thicker dipole layers between amorphous silica and largely crystalline hafnia", "design": {"dopant": "Ra", "codopant": "Dy", "share": 50, "cations": 4}, "added_cations_1e14_per_cm2": {"Dy": 1.81, "Ra": 1.81}, "method": "Learned potentials made this structure. NEP89 quenched the two films, and PET-MAD relaxed them, and then, with every mass set to 25 u, melted the middle of the stack at 5000 K, held it at 3200 K for 4.5 ps, cooled it to 1400 K in 9 ps and then to 100 K, and relaxed it. r²SCAN in our DFT code at 500 eV (PAW, Γ point, dipole correction) then relaxed it for up to 12 steps, towards 0.12 eV/Å. Atoms tagged 0 stayed where the potentials put them, and those tagged 2 moved as one body. The undoped stacks' and crystalline oxides' values were calculated beforehand in our DFT code, with the same PAW files. A threshold shift is the vacuum step of a blank, which is the same stack with a layer of HfO₂, less this stack's. The learned potential is poor for open 4f shells, so it melted Y in place of Dy, and only the DFT relaxation tells the two apart. There Dy is trivalent, with its 4f electrons held in the core, so their levels are left out of the gap. The blank's layer has as many cations as this one. What HSE06 adds to the blank is taken from a blank with eight. No cell was tested for whether bonds still join the silica to the hafnia.", "check_against_measurements": "At this dose the method failed its check. With La, Al and Y, mean shifts from the blank were 0.165 V off, where predicting no shift gives 0.166, though the three came out in the measured order. From the stack with no layer, which wasn't the check's zero, they were 0.05 V off. The measured values were interpolated or scaled from other doses, and the other elements and quantities are unchecked at this one. Measured with Dy alone, in other stacks: about −0.25 V from a 1 nm cap, of which an unknown share reached the interface (Van Elshocht et al., Journal of Vacuum Science and Technology B 27, 209, 2009). No measured shift was compared for Ra.", "limits": "There is no silicon channel, gate metal or fixed charge, and the layer was put at the interface by hand. The potentials have no explicit long-range electrostatics. PET-MAD's energies favour large dipoles more than r²SCAN's do, so it probably exaggerates differences between layers. The slab's free faces can set its gap. The melt's height is fixed by an assumed volume for each oxide, which the added thickness mostly repeats.", "note": "This is one small glass. Its step scatters from glass to glass by 0.6 to 1.2 V, depending on the layer, so only the mean of many is a prediction. A state's shares are as our DFT code divides it among the atoms, and another division would give other shares.", "caution": "Some of these results are doubtful; see the notes after them.", "zero_of_the_shifts": "The blank only adds HfO₂ to HfO₂, which should shift nothing, yet its vacuum step lies 0.21 ± 0.05 V from that of the stack with no layer, for an unknown cause. So the zero of these shifts is unsure by about that much, and those from the blank were mostly more negative than the measured ones.", "threshold_shift_of_all_cells_V": {"mean": -0.518, "standard_error": 0.079, "cells": 128, "mean_from_the_stack_with_no_layer": -0.305}, "r2SCAN": {"vacuum_step_hafnia_less_silica_eV": -1.435, "slab_gap_eV": 3.484, "highest_filled_state_shares": {"O": 0.95, "Si": 0.0, "Hf": 0.03, "Ra": 0.01, "Dy": 0.01}, "lowest_empty_state_shares": {"O": 0.45, "Si": 0.0, "Hf": 0.54, "Ra": 0.01, "Dy": 0.0}, "threshold_shift_V": 0.518, "largest_force_left_eV_per_angstrom": 0.101, "dopants": {"Dy": {"effective_coordination_number": 5.45, "oxygen_bond_angstrom": 2.294, "share_of_its_oxygens_on_Si": 0.5, "share_of_its_oxygens_on_Hf": 0.8}, "Ra": {"effective_coordination_number": 6.96, "oxygen_bond_angstrom": 2.875, "share_of_its_oxygens_on_Si": 0.38, "share_of_its_oxygens_on_Hf": 0.69}}, "Si_O_Si_bridges": 43, "oxygens_on_one_Si": 10, "O_O_bonds": 0}, "structure_from_the_learned_potentials": {"cell_angstrom": [10.5, 10.5, 28.0], "elements": "O Si O O O O O O Si Si O O O Si O O O Si O O Si O O O Si Si O Si Si Si Si O O O O O O Si Si O Si O Si O O O O O Si Si O O O Si O O O Si O O Si O Si O O Si Si O O O O O Hf O O O Hf O O O O O O O O O Hf O Hf O O O O O O O Hf O O O O O Hf O Hf O O O Hf O Hf Hf Hf O O O Hf O Hf Hf O O O Hf Hf O Hf O Hf O O Hf O O O Hf O Hf Hf Hf O Hf O O O Ra Dy Dy O O O Ra O", "tags": "110000110001111101010001101100011000100010010101110001001001010101101000212111222211222212122122111221111212222212121111211221222122111112122111111111111", "positions_angstrom": [[2.168, 0.834, 10.249], [0.827, 1.186, 9.259], [7.84, 9.416, 5.631], [8.157, 5.403, 7.421], [1.144, 0.239, 5.878], [3.814, 4.537, 5.618], [6.429, 8.559, 10.154], [6.89, 0.809, 9.641], [5.002, 1.686, 6.154], [2.759, 5.348, 6.581], [5.724, 2.92, 5.408], [3.845, 1.342, 12.156], [4.509, 10.316, 9.902], [2.804, 8.049, 11.912], [8.022, 4.821, 12.209], [2.533, 3.551, 11.32], [7.448, 3.324, 8.929], [9.361, 5.195, 11.389], [1.737, 1.59, 8.0], [1.525, 8.168, 10.953], [8.158, 5.497, 5.793], [0.932, 2.723, 5.68], [3.029, 6.828, 6.0], [9.247, 4.975, 9.802], [10.497, 8.154, 11.549], [9.995, 9.21, 8.684], [9.732, 8.778, 10.227], [3.797, 1.141, 10.533], [6.322, 9.556, 6.197], [4.019, 7.942, 6.615], [8.679, 4.283, 8.471], [6.334, 6.846, 12.143], [9.856, 6.667, 11.667], [1.177, 5.092, 6.48], [6.14, 9.698, 7.815], [0.122, 8.522, 5.635], [10.492, 4.153, 12.006], [4.744, 5.787, 8.477], [5.435, 4.437, 5.862], [9.903, 0.354, 8.733], [5.615, 7.29, 10.767], [5.652, 0.36, 5.537], [0.051, 3.935, 6.258], [5.524, 5.899, 9.879], [9.838, 3.474, 7.653], [4.857, 2.398, 10.059], [8.956, 8.503, 7.671], [1.013, 2.113, 12.862], [1.049, 2.975, 11.455], [6.213, 2.206, 9.084], [4.578, 7.365, 8.052], [5.369, 8.294, 5.783], [9.338, 4.465, 5.304], [1.934, 5.93, 14.057], [8.583, 6.984, 5.393], [2.973, 9.179, 6.525], [0.242, 2.398, 10.173], [1.333, 9.26, 6.482], [5.412, 1.902, 7.699], [2.537, 6.691, 12.793], [9.041, 8.372, 6.049], [3.093, 9.234, 12.926], [1.845, 1.586, 6.38], [2.483, 4.418, 13.95], [5.596, 4.886, 7.424], [6.678, 5.422, 12.924], [6.014, 9.941, 9.394], [3.397, 1.702, 5.971], [0.03, 8.734, 13.047], [3.217, 5.222, 8.164], [0.969, 8.95, 8.038], [6.674, 5.241, 5.164], [6.496, 7.765, 22.41], [4.14, 2.544, 19.186], [10.453, 6.026, 22.784], [1.438, 8.545, 17.529], [8.218, 9.364, 17.54], [6.674, 2.606, 18.428], [2.395, 9.522, 22.831], [5.2, 9.514, 22.78], [2.713, 4.267, 21.007], [10.494, 4.278, 20.82], [0.485, 5.84, 17.194], [6.661, 9.762, 18.83], [2.395, 6.016, 22.825], [7.969, 0.768, 21.019], [6.495, 0.765, 22.407], [7.641, 9.518, 22.837], [0.427, 4.469, 18.774], [10.5, 0.769, 20.823], [4.364, 4.412, 17.024], [10.445, 2.529, 22.774], [2.719, 0.767, 21.016], [2.431, 6.732, 15.379], [5.25, 7.759, 20.822], [7.972, 7.772, 21.026], [2.853, 9.938, 17.477], [8.655, 0.556, 16.777], [6.694, 8.072, 16.937], [5.242, 4.264, 20.814], [2.389, 2.521, 22.826], [0.338, 5.682, 14.276], [5.552, 0.959, 18.765], [9.382, 9.162, 19.133], [3.176, 2.571, 16.709], [0.002, 7.783, 20.831], [0.503, 0.129, 15.274], [7.966, 4.273, 21.014], [3.833, 6.016, 21.297], [7.636, 2.518, 22.825], [9.084, 6.022, 21.31], [1.245, 4.27, 22.403], [2.612, 5.922, 17.335], [5.248, 0.761, 20.819], [4.09, 9.582, 19.115], [5.198, 6.01, 22.776], [5.551, 7.921, 18.618], [1.817, 1.134, 17.53], [0.125, 7.544, 18.656], [3.845, 3.262, 12.906], [5.194, 2.517, 22.773], [9.474, 7.976, 16.747], [2.133, 3.957, 17.858], [1.251, 7.772, 22.414], [1.246, 0.771, 22.408], [1.869, 6.246, 19.178], [3.835, 9.518, 21.302], [7.641, 6.015, 22.835], [9.079, 2.522, 21.3], [6.1, 5.981, 18.791], [10.451, 9.53, 22.794], [3.83, 2.518, 21.296], [4.015, 7.419, 17.489], [9.401, 3.032, 15.321], [9.406, 5.947, 19.196], [0.354, 3.61, 14.196], [6.846, 5.861, 14.441], [6.491, 4.266, 22.402], [10.335, 1.624, 16.582], [9.088, 9.522, 21.314], [2.72, 7.77, 21.019], [5.453, 4.092, 18.701], [9.951, 2.901, 18.19], [3.753, 2.238, 14.679], [5.448, 4.371, 12.744], [4.971, 7.898, 14.829], [2.363, 0.513, 13.94], [0.556, 8.51, 15.264], [1.417, 2.704, 15.602], [4.105, 7.72, 11.035], [4.448, 0.92, 17.112], [8.205, 5.462, 16.511], [3.036, 9.624, 15.558]]}, "structure_after_r2SCAN": {"cell_angstrom": [10.5, 10.5, 28.0], "elements": "O Si O O O O O O Si Si O O O Si O O O Si O O Si O O O Si Si O Si Si Si Si O O O O O O Si Si O Si O Si O O O O O Si Si O O O Si O O O Si O O Si O Si O O Si Si O O O O O Hf O O O Hf O O O O O O O O O Hf O Hf O O O O O O O Hf O O O O O Hf O Hf O O O Hf O Hf Hf Hf O O O Hf O Hf Hf O O O Hf Hf O Hf O Hf O O Hf O O O Hf O Hf Hf Hf O Hf O O O Ra Dy Dy O O O Ra O", "tags": "110000110001111101010001101100011000100010010101110001001001010101101000212111222211222212122122111221111212222212121111211221222122111112122111111111111", "positions_angstrom": [[2.133, 0.807, 10.234], [0.812, 1.192, 9.25], [7.84, 9.416, 5.631], [8.157, 5.403, 7.421], [1.144, 0.239, 5.878], [3.814, 4.537, 5.618], [6.404, 8.568, 10.175], [6.869, 0.808, 9.65], [5.002, 1.686, 6.154], [2.759, 5.348, 6.581], [5.724, 2.92, 5.408], [3.8, 1.329, 12.118], [4.481, 10.314, 9.862], [2.79, 7.999, 11.817], [7.931, 4.846, 12.155], [2.484, 3.57, 11.29], [7.448, 3.324, 8.929], [9.286, 5.234, 11.376], [1.737, 1.59, 8.0], [1.475, 8.04, 10.898], [8.158, 5.497, 5.793], [0.932, 2.723, 5.68], [3.029, 6.828, 6.0], [9.236, 5.01, 9.785], [10.474, 8.153, 11.535], [9.995, 9.21, 8.684], [9.718, 8.801, 10.223], [3.767, 1.13, 10.503], [6.322, 9.556, 6.197], [4.019, 7.942, 6.615], [8.679, 4.283, 8.471], [6.185, 6.843, 12.165], [9.726, 6.718, 11.694], [1.177, 5.092, 6.48], [6.14, 9.698, 7.815], [0.122, 8.522, 5.635], [10.432, 4.198, 11.97], [4.744, 5.787, 8.477], [5.435, 4.437, 5.862], [9.903, 0.354, 8.733], [5.572, 7.281, 10.737], [5.652, 0.36, 5.537], [0.051, 3.935, 6.258], [5.571, 5.892, 9.848], [9.838, 3.474, 7.653], [4.828, 2.393, 10.041], [8.956, 8.503, 7.671], [0.952, 2.152, 12.826], [0.991, 3.022, 11.426], [6.203, 2.209, 9.088], [4.578, 7.365, 8.052], [5.369, 8.294, 5.783], [9.338, 4.465, 5.304], [1.939, 5.941, 14.016], [8.583, 6.984, 5.393], [2.973, 9.179, 6.525], [0.218, 2.413, 10.144], [1.333, 9.26, 6.482], [5.412, 1.902, 7.699], [2.606, 6.669, 12.761], [9.041, 8.372, 6.049], [3.112, 9.229, 12.764], [1.845, 1.586, 6.38], [2.467, 4.42, 13.937], [5.596, 4.886, 7.424], [6.581, 5.4, 12.902], [5.996, 9.941, 9.393], [3.397, 1.702, 5.971], [0.103, 8.783, 13.006], [3.217, 5.222, 8.164], [0.969, 8.95, 8.038], [6.674, 5.241, 5.164], [6.461, 7.774, 22.336], [4.09, 2.53, 19.117], [10.417, 6.035, 22.709], [1.398, 8.572, 17.494], [8.18, 9.367, 17.476], [6.616, 2.61, 18.344], [2.359, 9.531, 22.756], [5.164, 9.523, 22.706], [2.678, 4.276, 20.932], [10.458, 4.287, 20.746], [0.489, 5.857, 17.132], [6.628, 9.776, 18.764], [2.36, 6.026, 22.75], [7.933, 0.777, 20.945], [6.459, 0.774, 22.332], [7.605, 9.528, 22.762], [0.403, 4.475, 18.703], [10.464, 0.778, 20.749], [4.303, 4.38, 16.936], [10.41, 2.539, 22.7], [2.683, 0.776, 20.941], [2.427, 6.742, 15.333], [5.214, 7.768, 20.748], [7.936, 7.781, 20.952], [2.83, 9.929, 17.385], [8.575, 0.565, 16.709], [6.678, 8.058, 16.889], [5.207, 4.273, 20.74], [2.353, 2.53, 22.751], [0.336, 5.724, 14.209], [5.508, 0.944, 18.686], [9.337, 9.179, 19.074], [3.097, 2.552, 16.632], [-0.034, 7.792, 20.756], [0.41, 0.168, 15.174], [7.93, 4.282, 20.939], [3.798, 6.025, 21.223], [7.601, 2.528, 22.751], [9.048, 6.031, 21.236], [1.21, 4.28, 22.329], [2.603, 5.929, 17.27], [5.213, 0.77, 20.745], [4.056, 9.614, 19.051], [5.163, 6.019, 22.701], [5.51, 7.922, 18.53], [1.766, 1.107, 17.435], [0.077, 7.561, 18.588], [3.783, 3.239, 12.88], [5.158, 2.526, 22.698], [9.466, 7.993, 16.705], [2.103, 3.957, 17.816], [1.216, 7.781, 22.339], [1.21, 0.78, 22.334], [1.867, 6.252, 19.111], [3.799, 9.527, 21.228], [7.606, 6.024, 22.76], [9.043, 2.531, 21.226], [5.989, 5.975, 18.744], [10.415, 9.539, 22.72], [3.794, 2.527, 21.222], [3.963, 7.492, 17.409], [9.325, 3.027, 15.215], [9.376, 5.958, 19.125], [0.3, 3.654, 14.16], [6.728, 5.804, 14.423], [6.456, 4.275, 22.328], [10.248, 1.635, 16.488], [9.052, 9.531, 21.24], [2.684, 7.779, 20.944], [5.378, 4.07, 18.62], [9.903, 2.934, 18.101], [3.63, 2.163, 14.614], [5.398, 4.307, 12.68], [4.968, 7.969, 14.714], [2.267, 0.449, 13.807], [0.571, 8.536, 15.26], [1.325, 2.779, 15.588], [4.031, 7.666, 10.856], [4.4, 0.906, 17.027], [8.175, 5.453, 16.493], [2.867, 9.589, 15.452]]}, "notes_on_the_results": {"known_limit": "Where our DFT code holds a lanthanide's 4f shell in the core, it uses pslibrary's PAW files with an added f projector. That projector was set by agreement with VASP, so a repeat in VASP isn't wholly independent. "}, "run_times": ["melt and quench of 2 cells with the learned potential PET-MAD, 64 runs (153 atoms): 2,595 to 5,361 s each on 4 vCPUs (AMD EPYC, Intel Xeon).", "r²SCAN relaxation in our DFT code, 128 runs (153 atoms): 208 to 2,687 s each on 16 vCPUs (AMD EPYC, Intel Xeon).", "HSE06 single point in our DFT code, 4 runs (153 atoms): 413 to 945 s each on 16 vCPUs (AMD EPYC, Intel Xeon)."]}